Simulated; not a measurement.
{"formula": "La2Ir", "space_group": "Pnma", "property": "Bader charges", "method": {"name": "r²SCAN, with Bader's analysis of the density", "program": "our DFT code", "known_error": "In our tests on over 100 crystals, our DFT code's and VASP's mean charges of an element differed by 0.01 e in the median, and by about 0.3 e at most, in perchlorates, where our DFT code's match a calculation with all the electrons."}, "notes": ["Sites are numbered by element in the order of the structure's list, and are given only where an element's atoms differ by 0.05 e or more.", "A Bader charge is not an oxidation state: in a salt it's usually smaller, and in an alloy it also counts how the atoms share the space.", "Our own script averages the atoms' charges, and gives any maximum of the density on a bond between two like atoms of a non-metal or metalloid to those atoms.", "Electrons between the atoms, as in an electride, count as an atom's unless the density has a maximum there.", "The values leave out spin–orbit coupling."], "structure": {"cell": {"a": 13.671, "b": 4.297, "c": 6.9}, "sites": [["La", "4c", 0.0106, 0.25, 0.2321], ["La", "4c", 0.2418, 0.25, 0.9211], ["Ir", "4c", 0.3704, 0.25, 0.587]], "relaxed_in": "r²SCAN", "starting_structure": "a calculated one from the Alexandria database"}, "values": {"mean_charges_e": {"La": 1.1, "Ir": -2.2}, "charges_of_unlike_sites_e": {"La1": 1.05, "La2": 1.15}, "mean_basin_volumes_Å3": {"La": 31.7, "Ir": 37.9}}, "ground_state": {"method": "r²SCAN", "program": "our DFT code", "energy_above_hull_meV_per_atom": 0, "magnetic_order": "none"}, "run_times": {"this_property": ["Our DFT code, r²SCAN single point with Bader charges (12 atoms, 216 k-points): 17 s on 16 vCPUs (AMD EPYC)."]}}